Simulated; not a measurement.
{"formula": "CoV3Sb2(PO4)6", "space_group": "P1", "property": "relaxed structure and formation energy", "method": {"name": "r²SCAN+U (U = 2.3 eV on Co and 1 eV on V)", "program": "dft", "known_error": "On oxides and halides with a U in our tests, it missed measured formation enthalpies by 0.03 eV per atom and volumes by 1% on average. Its competing phases and elements may have used any of our builds. Put on one zero, their energies agreed within 0.13 meV per atom in nine of ten, but about one magnetic run in fifty ended in another state."}, "notes": ["A learned potential took the relaxation's first steps, and DFT finished it. No distortion of lower symmetry was looked for, except any that an order of spins or orbitals brings, so the crystal may be unstable against one.", "The values with spin–orbit coupling rest on a further run, with no atom moved and the spins started along c. All the others leave it out.", "The hull is built from a list of measured and predicted phases of these elements, in the same method. Most of those were relaxed by a learned potential and then loosely by DFT, which in a few left the potential's cell as it was.", "The energies of the metals with a U, and of O₂, F₂ and Cl₂, each have a shift that is fitted to measured formation enthalpies.", "A label such as V1 counts that element's sites, in the structure's order.", "The formation energy is relative to Co's fitted energy, V's fitted energy, rhombohedral Sb, black P (measured enthalpies usually start from red P or else from white P, which lies higher) and O₂'s fitted energy.", "In our tests on oxides, the gap in r²SCAN with a U missed measured ones by 0.5 eV on average, and was about as often too wide as too narrow.", "r²SCAN+U can choose the wrong magnetic order, or give one to a crystal that really has none.", "With a U, an order of the d orbitals can distort a crystal far more than it really does."], "caution": "Some of these results are doubtful; see the notes after them.", "structure": {"cell": {"a": 8.49, "b": 8.493, "c": 8.953, "alpha": 61.99, "beta": 61.84, "gamma": 60.06}, "sites": [["Co", "1a", 0, 0, 0], ["V", "1a", 0.3096, 0.3046, 0.0791], ["V", "1a", 0.5055, 0.5046, 0.4824], ["V", "1a", 0.8127, 0.8044, 0.5734], ["Sb", "1a", 0.1371, 0.1369, 0.5861], ["Sb", "1a", 0.637, 0.6358, 0.0852], ["P", "1a", 0.1223, 0.409, 0.7665], ["P", "1a", 0.2047, 0.9075, 0.2637], ["P", "1a", 0.4155, 0.7017, 0.7622], ["P", "1a", 0.6266, 0.2044, 0.2575], ["P", "1a", 0.7017, 0.1178, 0.7648], ["P", "1a", 0.9102, 0.622, 0.2609], ["O", "1a", 0.0581, 0.842, 0.4349], ["O", "1a", 0.0974, 0.4548, 0.2369], ["O", "1a", 0.1389, 0.2138, 0.7689], ["O", "1a", 0.1549, 0.3767, 0.9313], ["O", "1a", 0.2021, 0.0919, 0.2525], ["O", "1a", 0.2079, 0.8989, 0.0971], ["O", "1a", 0.2187, 0.8755, 0.7654], ["O", "1a", 0.2836, 0.4592, 0.5928], ["O", "1a", 0.3919, 0.5364, 0.9261], ["O", "1a", 0.4115, 0.7478, 0.2831], ["O", "1a", 0.4557, 0.2042, 0.2417], ["O", "1a", 0.4645, 0.6604, 0.5893], ["O", "1a", 0.5378, 0.142, 0.9322], ["O", "1a", 0.5549, 0.4099, 0.2825], ["O", "1a", 0.565, 0.7656, 0.7379], ["O", "1a", 0.6599, 0.2814, 0.5941], ["O", "1a", 0.6697, 0.053, 0.4241], ["O", "1a", 0.752, 0.5531, 0.2812], ["O", "1a", 0.7636, 0.9282, 0.7423], ["O", "1a", 0.7949, 0.2141, 0.089], ["O", "1a", 0.856, 0.6509, 0.4357], ["O", "1a", 0.8775, 0.1344, 0.768], ["O", "1a", 0.8954, 0.7982, 0.1002], ["O", "1a", 0.9312, 0.559, 0.7503]], "relaxed_in": "r²SCAN+U (U = 2.3 eV on Co and 1 eV on V)", "before_relaxation": {"source": "a calculated one from the Materials Project", "space_group": "R3", "cell": {"a": 8.71, "c": 21.893}, "sites": [["Co", "3a", 0, 0, 0], ["V", "3a", 0, 0, 0.2], ["V", "3a", 0, 0, 0.4957], ["V", "3a", 0, 0, 0.7024], ["Sb", "3a", 0, 0, 0.3519], ["Sb", "3a", 0, 0, 0.8559], ["P", "9b", 0.0423, 0.3749, 0.7634], ["P", "9b", 0.0448, 0.6683, 0.2633], ["O", "9b", 0.0002, 0.8093, 0.5384], ["O", "9b", 0.0133, 0.2105, 0.0377], ["O", "9b", 0.0172, 0.1849, 0.7656], ["O", "9b", 0.0217, 0.8354, 0.2644], ["O", "9b", 0.1411, 0.4685, 0.8224], ["O", "9b", 0.1417, 0.6727, 0.322], ["O", "9b", 0.1666, 0.6891, 0.5927], ["O", "9b", 0.1695, 0.4858, 0.098]]}}, "values": {"formation_energy_eV_per_atom": -2.281, "energy_above_hull_meV_per_atom": 62, "band_gap_eV": 0.3, "gap_is_direct": false, "least_direct_gap_eV": 0.31, "density_g_per_cm3": 3.63, "volume_Å3_per_atom": 13.04, "magnetic_order": "ferromagnetic", "kind_of_order_is_decided_in_this_method": false, "net_moment_μB_per_formula_unit": 8.0, "formation_energy_with_spin_orbit_eV_per_atom": -2.279, "band_gap_with_spin_orbit_eV": 0.29, "dimensions_of_bonding": 3, "is_polar": true, "nearest_neighbours_Å": {"P–O": 1.49, "V–O": 1.79, "Co–O": 1.96, "Sb–O": 2.03}, "neighbours": {"Co": "6 O (3 at 1.96 to 1.97 and 3 at 2.30 to 2.33 Å) [CoO₆ octahedron, uneven bonds, angles 69 to 109°]", "V1 and V3": "6 O at 1.96 to 2.04 Å [VO₆ octahedron, angles 84 to 95°]", "V2": "6 O (3 at 1.79 to 1.81 and 3 at 2.08 to 2.10 Å) [VO₆ octahedron, uneven bonds, angles 74 to 102°]", "Sb1": "6 O (3 at 2.03 to 2.04 and 3 at 2.95 to 3.06 Å) [SbO₃ trigonal pyramid; 3 more O at 3.56 to 3.58 Å]", "Sb2": "3 O at 2.07 Å [distorted SbO₃ trigonal pyramid]", "P1, P2, P3, P4, P5 and P6": "4 O at 1.49 to 1.63 Å", "O1, O2, O4, O8, O11, O12, O15, O16 and O21": "1 P at 1.50 to 1.56 Å and 1 V at 1.79 to 2.00 Å (P–O–V 144 to 156°)", "O3, O7 and O22": "1 P at 1.58 Å, 1 Sb at 2.03 to 2.04 Å (P–O–Sb 132 to 133°) and 1 Co at 2.30 to 2.33 Å", "O5": "1 P at 1.51 Å, 1 V at 2.04 Å (P–O–V 141°) and 1 Sb at 2.95 Å", "O6, O20 and O23": "1 P at 1.51 Å and 1 Co at 1.96 to 1.97 Å (P–O–Co 127 to 131°)", "O9, O13, O17, O19 and O24": "1 P at 1.49 to 1.51 Å and 1 V at 2.01 to 2.04 Å (P–O–V 141 to 157°)", "O10, O14 and O18": "1 P at 1.62 to 1.63 Å, 1 Sb at 2.07 Å and 1 V at 2.08 to 2.10 Å"}, "shortest_distances_of_other_pairs_Å": {"V–Sb": 2.98, "Co–Sb": 3.11, "Sb–P": 3.27}, "lowest_mixture_of_other_formulas": [{"formula": "VPO4", "space_group": "Cmcm", "share_of_atoms": 0.417, "formation_energy_eV_per_atom": -2.574, "structure_is_from": "the Materials Project"}, {"formula": "SbPO4", "space_group": "P2_1/m", "share_of_atoms": 0.283, "formation_energy_eV_per_atom": -2.124, "structure_is_from": "the Materials Project"}, {"formula": "Co2P2O7", "space_group": "P2_1/c", "share_of_atoms": 0.122, "formation_energy_eV_per_atom": -2.133, "structure_is_from": "the Materials Project"}, {"formula": "VSb3(PO4)6", "space_group": "R3", "share_of_atoms": 0.094, "formation_energy_eV_per_atom": -2.221, "structure_is_from": "Alexandria"}, {"formula": "Co(VO)2(PO4)2", "space_group": "P2_1/c", "share_of_atoms": 0.083, "formation_energy_eV_per_atom": -2.382, "structure_is_from": "the Materials Project"}], "energy_above_that_mixture_meV_per_atom": 62}, "notes_on_the_results": {"notes": ["The crystal's relaxation began in space group R3 with 36 atoms in the primitive cell, and didn't keep that symmetry.", "Through its 6 O, Co shares a face with 1 Sb, and corners with 6 P. Through their 6 O, V1 and V2 each share a face with 1 Sb, and corners with 6 P. Through its 6 O, V3 shares corners with 6 P. Through its 6 O, Sb1 shares faces with 1 Co and 1 V, and corners with 6 P. Through its 3 O, Sb2 shares a face with 1 V, and corners with 3 P. Through their 4 O, P1, P3 and P5 each share corners with 1 Co, 3 V and 1 Sb. Through their 4 O, P2, P4 and P6 each share corners with 1 Co, 3 V and 2 Sb.", "Without a learned potential's first steps, DFT ends in a similar structure, which isn't clearly lower.", "No other structure of this formula was found to lie lower.", "The magnetic order is undecided, since the lowest states are too close to rank with confidence.", "Occupations of the d shells' natural orbitals, out of 1 for each spin, with U = 2.3 eV on Co and 1 eV on V: Co, majority 1.00 × 3, 0.99 × 2 and minority 1.00 × 2, 0.10 × 2, 0.03; V3, majority 0.98, 0.97, 0.22, 0.20, 0.13 and minority 0.19, 0.18, 0.10, 0.07 × 2; V2, majority 0.99, 0.32, 0.31, 0.27, 0.26 and minority 0.26 × 2, 0.17 × 2, 0.11; V1, majority 0.98, 0.95, 0.24, 0.19, 0.13 and minority 0.20, 0.18, 0.10, 0.07, 0.06.", "The electrons with a U may settle in several states, and this is the lowest that a search found in this cell. The orbitals with a U have less symmetry than the starting structure, and the atoms were free to follow.", "The band gap is indirect, from the zone-boundary point k = (0, 0.5, 0.5) to the zone-boundary point k = (0, 0.5, 0). Both edges of the gap belong to the majority spin. The least direct gap within one spin lies at the zone-boundary point k = (0, 0.5, 0.5). Here k is in the reciprocal axes of the conventional cell.", "Spin–orbit coupling changes the gap by at most a third, and on average narrows the direct gaps by under a third of the least one, so the bands are taken not to be inverted by it."]}, "run_times": {"relaxation_and_ground_state": ["The learned potential PET-OMat, first guess at the structure, which DFT may not use (36 atoms): 9 s on 4 vCPUs (Intel Xeon).", "r²SCAN+U single point, 6 runs (36 atoms, 3×3×3 k-mesh, spin-polarised): 47 s to 11 min each on 16 vCPUs (AMD EPYC), summing to 44 min.", "r²SCAN+U search for the lowest filling of the orbitals, 6 runs (36 atoms, spin-polarised, light settings): from 2.5 min (8 k-points) to 38 min (9 k-points) on 4 vCPUs (AMD EPYC), summing to 2.0 h.", "r²SCAN+U single point, 158 runs: from 27 s (36 atoms, 3×3×3 k-mesh, spin-polarised, light settings) to 20 min (72 atoms, 72 k-points, spin-polarised) on 16 vCPUs, summing to 4.2 h.", "r²SCAN+U relaxation, 21 runs (spin-polarised): from 1.8 min (36 atoms, 3×3×3 k-mesh, 6 steps) to 12 min (36 atoms, 98 k-points, 15 steps) on 16 vCPUs (AMD EPYC), summing to 2.0 h.", "r²SCAN+U single point with band energies, 3 runs (36 atoms, spin-polarised): from 70 s (3×3×3 k-mesh, bands at 18 k-points) to 5.8 min (144 k-points, bands at 198 k-points) on 16 vCPUs (AMD EPYC), summing to 11 min.", "r²SCAN+U+SOC single point with band energies, 2 runs (36 atoms, 3×3×3 k-mesh): 1.9 min (with a search for the band edges over many further k-points) and 2.5 min (bands at 18 k-points) on 16 vCPUs (AMD EPYC).", "Together these used 122 vCPU-hours."]}}